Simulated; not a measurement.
{"formula": "NiCu", "space_group": "Pmma", "property": "altermagnetism and spin splitting", "method": {"name": "r²SCAN", "program": "dft", "known_error": "Its classing of a given order agreed with a second analysis for all 137 antiferromagnets in our tests, so it is as sure as the calculated order and structure."}, "caution": "The crystal's structure or ground state is in some doubt; see the notes after the results.", "values": {"is_altermagnet": false, "largest_spin_moment_within_a_sphere_μB": 0.46}, "structure": {"cell": {"a": 4.08, "b": 2.485, "c": 4.315}, "sites": [["Ni", "2e", 0.25, 0, 0.1591], ["Cu", "2f", 0.25, 0.5, 0.6632]], "relaxed_in": "r²SCAN", "starting_structure": "a calculated one from the Open Quantum Materials Database"}, "ground_state": {"method": "r²SCAN", "program": "dft", "energy_above_hull_meV_per_atom": 83, "magnetic_order": "antiferromagnetic", "kind_of_order_is_decided_in_this_method": false}, "notes_on_the_results": {"notes": ["In the calculated order, spins are parallel out to 3.50 Å, and opposed in all of the Ni–Ni pairs at 3.58 Å and in none at 4.08 Å. The real crystal's pattern can be another.", "It isn't an altermagnet, since a translation takes one spin's atoms to the other's, which makes the two spins' bands the same at every k-point. None of the orders that were searched is one.", "The remaining notes are on the crystal's structure and ground state.", "Another structure of this formula, one from the Materials Project in space group R-3m, lies 44 meV per atom below the crystal.", "The magnetic order is undecided, since the lowest states are too close to rank with confidence. DFT often gives a metal weak moments that the real one lacks, so this one's may not be real."]}}